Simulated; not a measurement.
{"formula": "AgZrF5", "space_group": "Immm", "property": "effective masses", "method": {"name": "r²SCAN without spin–orbit coupling or phonons, as the bare bands' conductivity masses, averaged over each edge's carriers at 300 K", "program": "The DFT code and BoltzTraP2 26.3.1", "known_error": "We have no test on bands as narrow as its holes', whose masses depend strongly on the functional, and whose real carriers often hop as small polarons, while in our tests the electrons' masses of 12 semiconductors were 8% off HSE06's."}, "notes": ["A carrier's mass is the harmonic mean over directions.", "The distance to the next band is the least at one k-point, among the states within 0.1 eV of the edge.", "Coordinates of k are in the reciprocal axes of the conventional cell.", "The remaining notes are on the crystal's structure and ground state.", "r²SCAN puts Cu's and Ag's filled d levels too high, so such a compound's gap is typically 1 to 2 eV too narrow, and can close."], "structure": {"cell": {"a": 4.164, "b": 6.968, "c": 8.608}, "sites": [["Ag", "2a", 0, 0, 0], ["Zr", "2c", 0.5, 0.5, 0], ["F", "2d", 0.5, 0, 0.5], ["F", "4h", 0, 0.2859, 0.5], ["F", "4i", 0, 0, 0.2701]], "relaxed_in": "r²SCAN", "starting_structure": "a calculated one from the Alexandria database"}, "values": {"electron_mass_mₑ": 0.7, "electron_masses_by_direction_mₑ": {"along c": 0.64, "along a": 0.72, "along b": 0.74}, "electron_density_of_states_mass_mₑ": 0.69, "effective_density_of_conduction_states_at_300_K_per_cm3": 1.4e+19, "conduction_bottom_at": "Γ", "distance_to_the_next_conduction_band_eV": 0.22, "hole_mass_mₑ": 3.1, "hole_masses_by_direction_mₑ": {"along c": 1.2, "along a": 9.0, "along b": 39}, "hole_density_of_states_mass_mₑ": 7.8, "effective_density_of_valence_states_at_300_K_per_cm3": 5.5e+20, "valence_top_at": "zone-boundary point k = (0.5, 0, 0.5)", "distance_to_the_next_valence_band_eV": 0.27}, "ground_state": {"method": "r²SCAN", "program": "dft", "energy_above_hull_meV_per_atom": 90, "magnetic_order": "none"}, "notes_on_the_results": {"notes": ["The remaining notes are on the crystal's structure and ground state.", "The crystal's relaxation began in space group C2/c with 14 atoms in the primitive cell, and ended within 0.03 Å of the higher symmetry of space group Immm."]}, "run_times": {"this_property": ["r²SCAN single point with band energies, 2 runs (7 atoms, 80 k-points): 8 s (bands at 71 k-points) and 16 s (bands at 256 k-points) on 4 vCPUs (AMD EPYC).", "r²SCAN single point with band energies, 3 runs (7 atoms, 80 k-points): from 5 s to 9 s (both of those: bands at 320 k-points) on 16 vCPUs (AMD EPYC), summing to 21 s.", "BoltzTraP2, band interpolation and Boltzmann transport (7 atoms, 5 bands, 577 irreducible k-points): 7 s on 4 vCPUs (AMD EPYC).", "Together these used 7.7 vCPU-minutes."]}}